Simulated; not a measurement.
{"formula": "ZnO", "space_group": "P6_3/mmc", "property": "band gap under pressure", "method": {"name": "r²SCAN, from cells of slightly less and more volume with the shape and atoms relaxed, at 0 K", "program": "dft", "known_error": "In our tests of r²SCAN on nine mostly stiff crystals without moments, the gap's dE/d ln V was on average 1.0 eV from the measured one and its dE/dP 7 meV per GPa, though a soft crystal's error per GPa can be many times that."}, "notes": ["The remaining notes are on the crystal's structure and ground state.", "The gap of an oxide of Zn, Cd, In or tetravalent Sn in r²SCAN is often half the real one."], "caution": "The crystal's structure or ground state is in some doubt; see the notes after the results.", "values": {"gap_slope_with_pressure_meV_per_GPa": 7.8, "gap_slope_with_log_volume_eV": -1.17, "least_direct_gap_slope_with_log_volume_eV": -2.81, "hydrostatic_bulk_modulus_GPa": 149}, "measured": ["Measured on ZnO (wurtzite, P63mc): bulk modulus 139.4 GPa.", "Measured on ZnO (P63mc): bulk modulus 139.4 GPa (adiabatic).", "Measured on ZnO (zincite, P63mc): bulk modulus 141.1 GPa (adiabatic).", "Measured on ZnO (P63mc): pressure slope of the gap 23.5 meV/GPa.", "Measured on ZnO (wurtzite, P63mc): pressure slope of the gap 25 meV/GPa (direct gap)."], "structure": {"cell": {"a": 3.417, "c": 4.477}, "sites": [["Zn", "2c", "1/3", "2/3", 0.25], ["O", "2d", "1/3", "2/3", 0.75]], "relaxed_in": "r²SCAN", "starting_structure": "a calculated one from the Open Quantum Materials Database"}, "ground_state": {"method": "r²SCAN", "program": "dft", "energy_above_hull_meV_per_atom": 59, "band_gap_eV": 1.49, "magnetic_order": "none"}, "notes_on_the_results": {"notes": ["With 2% less and more volume (steps of 0.02 in ln V), and the shape and atoms relaxed, the pressure changes by +3.16 and −2.81 GPa, which is a bulk modulus of 149 GPa. Each 1% of volume changes a by 0.19% and c by 0.63%.", "The r²SCAN gap changes by +23 meV when squeezed and by −24 meV when stretched, so dE/d ln V is −1.17 eV and dE/dP is 7.8 meV per GPa.", "The least direct gap changes by +57 meV when squeezed and by −55 meV when stretched, so its dE/d ln V is −2.81 eV and its dE/dP is 18.8 meV per GPa.", "The remaining notes are on the crystal's structure and ground state.", "The crystal lies 59 meV per atom above another structure of this formula, a measured one (COD 2300450) in space group P6_3mc."]}, "run_times": {"this_property": ["r²SCAN relaxation in a fixed cell, 5 runs (4 atoms, 1,089 k-points, 1 step): 9 to 13 s each on 4 vCPUs (Intel Xeon), summing to 53 s.", "r²SCAN single point with band energies, 3 runs (4 atoms, 245 k-points): from 7 s (bands at 70 k-points) to 8 s (bands at 69 k-points) on 4 vCPUs (Intel Xeon), summing to 23 s.", "Together these used 5.1 vCPU-minutes."]}}